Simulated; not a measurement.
{"formula": "Ba6GaSi2", "space_group": "Immm", "property": "altermagnetism and spin splitting", "method": {"name": "r²SCAN", "program": "dft", "known_error": "Its classing of a given order agreed with a second analysis for all 137 antiferromagnets in our tests, so it is as sure as the calculated order and structure."}, "notes": ["These values belong to the calculated collinear order, which may well not be the real one, and another order would have others."], "caution": "The crystal's structure or ground state is in some doubt; see the notes after the results.", "values": {"is_altermagnet": false, "largest_spin_moment_within_a_sphere_μB": 0.37}, "structure": {"cell": {"a": 11.145, "b": 11.412, "c": 11.734}, "sites": [["Ba", "8l", 0, 0.2011, 0.2288], ["Ba", "8m", 0.3031, 0, 0.3254], ["Ba", "8n", 0.2844, 0.1772, 0], ["Ga", "2a", 0, 0, 0], ["Ga", "2c", 0.5, 0.5, 0], ["Si", "4g", 0, 0.3864, 0], ["Si", "4j", 0.5, 0, 0.1044]], "relaxed_in": "r²SCAN", "starting_structure": "a calculated one from the Alexandria database"}, "ground_state": {"method": "r²SCAN", "program": "dft", "energy_above_hull_meV_per_atom": 70, "magnetic_order": "antiferromagnetic"}, "notes_on_the_results": {"notes": ["In the calculated order, spins are opposed in half of the Ga1–Ga2 pairs at 5.87 Å and in half at 7.98 Å. An element's sites are numbered as they come in the structure. The real crystal's pattern can be another.", "It isn't an altermagnet, since a translation takes one spin's atoms to the other's, which makes the two spins' bands the same at every k-point. None of the orders that were searched is one.", "The remaining notes are on the crystal's structure and ground state.", "DFT often gives a metal weak moments that the real one lacks, so this one's may not be real.", "In its magnetic order, a distortion strains the crystal by up to 0.3% and shifts atoms by up to 0.05 Å, which is averaged out in the structure that is given."]}}